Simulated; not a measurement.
{"formula": "BaSbAsO6", "space_group": "P312", "property": "relaxed structure and formation energy", "method": {"name": "r²SCAN", "program": "dft", "known_error": "On oxides and halides in our tests, it missed measured formation enthalpies by 0.07 eV per atom and volumes by 1% on average. Its competing phases and elements may have used any of our builds. Put on one zero, their energies agreed within 0.13 meV per atom in nine of ten, but about one magnetic run in fifty ended in another state."}, "notes": ["A learned potential took the relaxation's first steps, and DFT finished it. No distortion of lower symmetry was looked for, except any that an order of spins or orbitals brings, so the crystal may be unstable against one.", "The values with spin–orbit coupling rest on a further run, with no atom moved. All the others leave it out.", "The hull is built from a list of measured and predicted phases of these elements, in the same method. Most of those were relaxed by a learned potential and then loosely by DFT, which in a few left the potential's cell as it was.", "Our list of phases has no other structure of this formula, so none was compared.", "The gap in r²SCAN is typically 20 to 30% too narrow, by our tests."], "structure": {"cell": {"a": 5.118, "c": 5.831}, "sites": [["Ba", "1a", 0, 0, 0], ["Sb", "1d", "1/3", "2/3", 0.5], ["As", "1f", "2/3", "1/3", 0.5], ["O", "6l", 0.3955, 0.0203, 0.3153]], "relaxed_in": "r²SCAN", "before_relaxation": {"source": "a calculated one from the Alexandria database", "space_group": "P312", "cell": {"a": 5.196, "c": 5.877}, "sites": [["Ba", "1a", 0, 0, 0], ["Sb", "1d", "1/3", "2/3", 0.5], ["As", "1f", "2/3", "1/3", 0.5], ["O", "6l", 0.3969, 0.0194, 0.3128]]}}, "values": {"formation_energy_eV_per_atom": -1.978, "energy_above_hull_meV_per_atom": 17, "cohesive_energy_eV_per_atom": 4.7, "band_gap_eV": 3.9, "gap_is_direct": false, "least_direct_gap_eV": 4.04, "density_g_per_cm3": 5.4, "volume_Å3_per_atom": 14.7, "magnetic_order": "none", "formation_energy_with_spin_orbit_eV_per_atom": -1.973, "band_gap_with_spin_orbit_eV": 3.89, "least_direct_gap_with_spin_orbit_eV": 4.03, "dimensions_of_bonding": 3, "is_polar": false, "nearest_neighbours_Å": {"As–O": 1.85, "Sb–O": 1.99, "Ba–O": 2.7}, "neighbours": {"Ba": "6 O at 2.70 Å [BaO₆ octahedron, angles 79 to 104°]", "Sb": "6 O at 1.99 Å [SbO₆ octahedron, angles 76 to 99°]", "As": "6 O at 1.85 Å [AsO₆ octahedron, angles 83 to 99°]", "O": "1 As at 1.85 Å, 1 Sb at 1.99 Å (As–O–Sb 100°) and 1 Ba at 2.70 Å"}, "lowest_mixture_of_other_formulas": [{"formula": "BaAs2O6", "space_group": "P6_3/mcm", "share_of_atoms": 0.5, "formation_energy_eV_per_atom": -1.915, "structure_is_by_analogy": true}, {"formula": "BaSb2O6", "space_group": "P-31m", "share_of_atoms": 0.5, "formation_energy_eV_per_atom": -2.075, "structure_is_from": "the Materials Project"}], "energy_above_that_mixture_meV_per_atom": 17}, "notes_on_the_results": {"notes": ["Through its 6 O, Ba shares corners with 6 Sb and 6 As. Through its 6 O, Sb shares edges with 3 As, and corners with 6 Ba. Through its 6 O, As shares edges with 3 Sb, and corners with 6 Ba.", "The formation energy is relative to bcc Ba, rhombohedral Sb, black As (not its usual form) and O₂ molecules.", "No moments survive from a start with parallel spins.", "The band gap is indirect, from a point near k = (0.34, −0.16, 0.09) to Γ. The least direct gap lies at Γ. Here k is in the reciprocal axes of the conventional cell."]}, "run_times": {"relaxation_and_ground_state": ["The learned potential PET-MAD, first guess at the structure, which DFT may not use (9 atoms): 13 s on 4 vCPUs (AMD EPYC).", "r²SCAN single point, 3 runs (9 atoms): from 9 s (4×4×4 k-mesh) to 20 s (448 k-points) on 4 vCPUs (AMD EPYC), summing to 45 s.", "r²SCAN relaxation (9 atoms, 81 k-points, 5 steps): 12 s on 4 vCPUs (AMD EPYC).", "r²SCAN single point with band energies, 2 runs (9 atoms, 81 k-points): 14 s (bands at 27 k-points) and 22 s (bands at 66 k-points) on 4 vCPUs (AMD EPYC).", "r²SCAN+SOC single point with band energies (9 atoms, 4×4×4 k-mesh, bands at 11 k-points): 18 s on 4 vCPUs (AMD EPYC).", "Together these used 8.3 vCPU-minutes."]}}